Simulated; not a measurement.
{"formula": "TlCuThSe3", "space_group": "Cmcm", "property": "point defect", "of": {"defect": "Y on Th's site"}, "method": {"name": "r²SCAN+rVV10 supercell at one k-point, searched from several starting structures in PBEsol, corrected for its size, and set against HSE06's band edges", "program": "VASP 6.6.1, with our DFT code for the band edges and the permittivity, and pydefect 0.10.1 for the correction", "known_error": "Twenty-four acceptors' levels were 0.26 eV from measured ones on average, and mostly too deep; formation energies were 0.5 eV off for Schottky and Frenkel pairs, nearly all in halides, and a like calculation of neutral oxygen vacancies was 0.8 eV off."}, "notes": ["Charges from +1 to −1 were calculated, in a supercell of 48 atoms whose images lie 9.5 Å apart. There, at one mean-value k-point, away from Γ, VASP relaxed eight defect structures with PBEsol, and then, with r²SCAN+rVV10, the best at each charge that the defect held. A relaxation stops, often at its first step in the second functional, once it is predicted to gain under 4 meV more in the first or 8 meV in the second, and that gain is counted. One that runs out of steps may have up to 50 meV left. The size correction (after Kumagai and Oba) uses a static permittivity of 15 to 21 by axis.", "Only the nearest neighbours are listed, so longer bonds may be left out.", "The remaining notes are on the crystal's structure and ground state.", "r²SCAN+rVV10 puts Cu's and Ag's filled d levels too high, so such a compound's gap is typically 0.6 to 1.1 eV too narrow, and can close."], "caution": "Some of these results are doubtful; see the notes after them.", "structure": {"cell": {"a": 4.173, "b": 14.232, "c": 10.887}, "sites": [["Tl", "4c", 0, 0.2518, 0.25], ["Cu", "4c", 0, 0.5343, 0.25], ["Th", "4a", 0, 0, 0], ["Se", "4c", 0, 0.9328, 0.25], ["Se", "8f", 0, 0.367, 0.5664]], "relaxed_in": "r²SCAN+rVV10", "starting_structure": "a measured one from the Crystallography Open Database"}, "values": {"host_band_gap_eV": 2.26, "stable_charges": [0, -1], "transition_levels": [{"charges": "0/-1", "above_valence_band_eV": 0.03, "below_conduction_band_eV": 2.23, "kind": "shallow acceptor"}], "formation_energy_with_fermi_level_at_valence_band_top_eV": {"0": 0.7, "-1": 0.73}, "formation_energy_with_fermi_level_in_mid_gap_eV": -0.4, "growth_for_these_energies": {"favours_the_defect": "most", "chemical_potentials_from_elements_at_0_K_eV": {"Y": -5.24, "Th": -5.7}, "in_equilibrium_with": ["solid Cu₂Th₃Se₇ (structure by analogy)", "solid TlCu₂Se₂ from the Materials Project", "solid Th₂Se₅ from the Materials Project", "solid TlYSe₂ from the Materials Project"]}}, "ground_state": {"method": "r²SCAN+rVV10", "program": "our DFT code", "energy_above_hull_meV_per_atom": 0, "magnetic_order": "none"}, "notes_on_the_results": {"notes": ["Aligned by the mean electrostatic potential, HSE06's valence-band top lies 0.33 eV below r²SCAN+rVV10's, and its conduction-band bottom 0.05 eV above r²SCAN+rVV10's, whose gap is 1.88 eV with the supercell's settings. These values leave out spin–orbit coupling, which narrows the ground state's gap by 0.02 eV. Unless it is said below, a deep level stays put while those edges move, so its depth changes by that edge's shift.", "The level (0/−1) is shallow: no deeper state of its hole was found by a search that began in PBEsol, and a hydrogen-like model with a calculated band mass of 0.71 free-electron masses binds it by roughly 0.028 eV.", "At a charge of −1, it has 6 Se at 2.86 Å and 4 Cu at 3.45 to 3.47 Å, where Th had 6 Se at 2.90 Å and 4 Cu at 3.46 Å.", "Much of the conduction-band bottom lies on Th, whose 5f levels r²SCAN+rVV10 misplaces, so the defect's levels are less sure than usual.", "With the Fermi level less than 1.53 eV below the conduction-band bottom its energy is below zero, so it would form until it had pushed the Fermi level back."]}, "run_times": {"this_property": ["Our DFT code, r²SCAN single point, 2 runs (12 atoms): 15 s (48 k-points) and 26 s (144 k-points) on 4 vCPUs (AMD EPYC).", "Our DFT code, r²SCAN single point with band energies (12 atoms, 48 k-points, bands at 52 k-points): 11 s on 16 vCPUs (AMD EPYC).", "Our DFT code, r²SCAN single point with band energies (12 atoms, 48 k-points, bands at 16 k-points): 23 s on 4 vCPUs (AMD EPYC).", "Our DFT code, HSE06 single point with band energies (12 atoms, 48 k-points, bands at 2 k-points): 3.6 min on 16 vCPUs (Intel Xeon).", "Our DFT code, r²SCAN single point with band energies (12 atoms, 81 k-points, bands at 4 k-points): 17 s on 4 vCPUs (Intel Xeon).", "Our DFT code, r²SCAN DFPT Γ-point phonons, permittivity and Born charges with their ground state (12 atoms, 81 k-points, further k-points of its own for the field's response): 50 s on 16 vCPUs (AMD EPYC).", "pydefect, finite-size charge corrections, 8 runs: 1 to 2 s each on 4 vCPUs, summing to 9 s.", "Its runs, timed or not, include those on the perfect crystal, and any on an element, but not those behind its hull of competing phases."]}}